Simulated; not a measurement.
{"formula": "ErZnIn", "space_group": "P6_3/mmc", "property": "optical response and colour of a metal", "method": {"name": "r²SCAN", "program": "our DFT code", "known_error": "In our tests on 21 metals, its reflectance near 633 nm missed the measured one by 4 percentage points in the median, but by 19 to 28 in copper, TiN and AuAl₂, and in an earlier test by 38 in VN."}, "notes": ["The spectrum is that of independent particles, without local fields or spin–orbit coupling. The free electrons' damping isn't calculated, but taken as 0.1 eV. The transitions between bands are smeared by 0.1 eV, and their lifetimes, which would smooth peaks and dips, are left out.", "A reflectance is a flat surface's at normal incidence, and the colour is that of its mirror reflection in daylight. They and ε are means over polarisations. The film is free-standing and has that mean ε, and the sunlight is AM1.5G. The sphere is far smaller than the wavelength, and a value for a range is a mean over photon energy. The dip is the lowest clear local minimum from 390 to 750 nm, and its place is only rough.", "The 4f electrons of Er are held in the core, so every transition from or to them is missing.", "The lowest plasmon is taken as the first energy at which ε₁ rises through zero with an ε₂ under 2, or under 5 if that zero is sharp. The strongest peak of energy loss can lie far higher. Over 8 eV ε₁ often grazes zero, so the plasmon can be many eV wide, and another zero could have counted. Its energy hasn't been tested against measurement.", "The remaining notes are on the crystal's structure and ground state.", "A real form can lie above another if it is made at high pressure or temperature. DFT can also misrank two forms, as r²SCAN puts rutile above anatase, and hcp Co above bcc.", "Er is calculated as trivalent, with its 4f electrons held in the core, so their moment and levels are left out. Its PAW file is pslibrary's, regenerated with an added f projector that was set by agreement with VASP."], "caution": "The crystal's structure or ground state is in some doubt; see the notes after the results.", "values": {"unscreened_plasma_energy_of_free_electrons_eV": 4.3, "least_unscreened_plasma_energy_over_polarisations_eV": 3.56, "polarisation_of_plasmon_and_onset": "across c", "lowest_plasmon_eV": 13.01, "interband_onset_eV": null, "reflectance_percent": {"450 nm": 45, "550 nm": 42, "633 nm": 50, "650 nm": 53}, "permittivity_at_633_nm": {"ε1": -2.4, "ε2": 12}, "dip_in_reflectance": {"wavelength_nm": 520, "reflectance_percent": 41}, "interband_ε2": {"0.5 eV": 86, "0.75 eV": 25, "1 eV": 14, "1.25 eV": 21, "1.5 eV": 24, "2 eV": 12, "3 eV": 14, "5 eV": 7.6}, "plasmonic_quality_−ε1/ε2_at_633_nm": 0.2, "colour_CIELAB": {"L*": 72, "a*": 7, "b*": -2, "C*": 7}, "sunlight_absorbed_by_an_opaque_piece_percent": 44, "daylight_through_a_10_nm_film_percent": 37, "width_of_hyperbolic_range_eV": 0.0, "absorption_of_a_small_sphere_in_water_um2_per_um3": {"400 to 700 nm": 17, "700 to 1350 nm": 6.5}, "mean_interband_ε2_from_800_to_2500_nm": 27}, "structure": {"cell": {"a": 4.597, "c": 7.17}, "sites": [["Er", "2a", 0, 0, 0], ["Zn", "2c", "1/3", "2/3", 0.25], ["In", "2d", "1/3", "2/3", 0.75]], "relaxed_in": "r²SCAN", "starting_structure": "a calculated one from the Materials Project"}, "ground_state": {"method": "r²SCAN", "program": "our DFT code", "energy_above_hull_meV_per_atom": 53, "magnetic_order_without_4f_moments": "none"}, "notes_on_the_results": {"notes": ["The free electrons' plasma energy is 4.30 eV (4.6 across c and 3.6 along c). The plasmon is given for light polarised across c, where the crystal conducts best. That polarisation's ε₁ first rises through zero at 1.01 eV, but with an ε₂ of 10 that is too damped to count as a plasmon. The lowest zero that is sharp, or has little loss, is the plasmon at 13.01 eV.", "Up to 8 eV, the mean ε₂ of the transitions between bands has local peaks of 24 at 1.4 eV and 15 at 4.1 eV. For light polarised across c, the ε₂ of the transitions between bands is already over 1 at 0.3 eV, the lowest energy that is looked at, so no onset is given. A clear window, in which it stays under 1 just above the plasmon, is looked for only where the plasmon lies under 5 eV.", "Between 0.5 and 5 eV, a small sphere of it in water absorbs with its most prominent peak at 2.04 eV, where its cross-section for each volume is 18 μm² per μm³ and ε is −0.47 + 10i for the polarisation that absorbs most. By 5 eV that cross-section has risen further, to 71. The sphere's plasmon needs ε₁ near −3.5 and a small ε₂.", "From 2.66 eV to 4.04 eV, ε₁ is negative for one polarisation and positive for another, and that is the widest of several such stretches. But to count as hyperbolic it has to be larger in size than ε₂ in both, and no such range is 0.05 eV wide. Within that stretch it comes nearest at 3.20 eV, where ε is 2.9 + 15i across c and −2.1 + 11i along c.", "The remaining notes are on the crystal's structure and ground state.", "The crystal lies 53 meV per atom above another structure of this formula, one built by analogy with a form of ErZnGa, in space group P6_3mc."]}, "run_times": {"this_property": ["Our DFT code, r²SCAN single point with independent-particle optics (6 atoms, 600 k-points, 48 empty bands): 12 min on 4 vCPUs (AMD EPYC)."]}}